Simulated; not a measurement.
{"material": "Ni₃Sn₄ on ZnTe(001)", "family": "metallic compounds on III–V and II–VI semiconductors", "design": {"semiconductor": "ZnTe", "face": "(001)", "contact": "Ni3Sn4"}, "name": "Ni₃Sn₄ on ZnTe(001)", "semiconductor": "ZnTe", "semiconductor_face": "(001)", "contact": "Ni3Sn4", "contact_structure": "relaxed from COD 2106093", "contact_space_group": "C2/m", "spin": "none, so any magnetic order is left out", "terminating_element": null, "segregated_element": null, "method": "Periodic cells of alternating semiconductor and contact, each with two interfaces and its own orientation of the contact, which takes the strain. The learned potential PET-MAD chose each cell's endings and arrangement. Our DFT code then relaxed all but the semiconductor's middle in r²SCAN (PAW, 480 eV). A barrier joins r²SCAN's Fermi level to the bulk's HSE06 band edges through the electrostatic potential in that middle, with spin–orbit coupling in the valence edge. It and the interface energy are means of the cell's two interfaces. The interface energy is against the bulk semiconductor and the strained contact, whose strain energy is the learned potential's, at the chemical potentials given, which are in the middle of any range that is left free, and against the pure element for any added atoms. That with no reservoir has each cell at the potentials that favour it least, of those that the two crystals allow. A relaxation has settled once its forces are under 0.12 eV/Å and the next step promises under 0.03 eV, or once they are under 0.35 eV/Å and two steps have gained under 0.03 eV.", "check_against_measurements": {"summary": "This method failed its comparison with measurements on such contacts. Against 47 published barriers of cleanly laid contacts on III–V crystals, nearly all pure metals and two on an antimony-covered face, it was 0.30 eV off (root mean square), and 0.19 eV too low on average. The difference between two contacts on one crystal was 0.22 eV off, which is worse than the 0.17 eV of predicting none, though the difference between two semiconductors under one metal did beat that. These compounds, the ordered alloys and interface energies are unchecked. So these values are this method's, and aren't known to be a real contact's.", "properties": {}}, "notes": ["with one cell, the barrier is that of the arrangement found, and another search could give a different one", "every interface is clean and at 0 K; the search lets the outer 3 to 4 Å of each crystal mix, which for a reactive metal can take up most or all of the contact, as that may be only 11 Å thick", "the search is short and can miss the lowest arrangement, and the barriers have no image lowering or band bending", "the k-mesh is shifted to leave out the zone's centre, so states at a band's very edge aren't sampled; a negative barrier means that the Fermi level lies in the band, and its size is rough", "VASP supplied the band edges' small steps from the k-mesh to the true extrema, and the spin–orbit shift", "the comparison with measurements above has no II–VI crystal; in a separate one, electron barriers on ZnS, ZnTe and CdTe were nearly 0.4 eV too low"], "caution": "Some of these results are doubtful; see the notes after them.", "electron_barrier_eV": 1.45, "hole_barrier_eV": 0.5, "hse06_band_gap_eV": 1.96, "interface_energy_J_per_m2": 0.84, "interface_energy_with_no_reservoir_J_per_m2": 1.15, "values_are": "means over the cells", "cells_without_a_result": 0, "barrier_standard_error_eV": 0.14, "barrier_standard_error_is": "from the 0.14 eV by which such a contact's cells usually scatter", "chemical_potentials_against_the_elements_eV": {"Zn": -0.57, "Te": -0.57, "Ni": -0.29, "Sn": -0.21}, "cells": [{"contact_face": "(001)", "contact_strains_percent": [0.5, 0.4], "area_angstrom2": 74.8, "formula": "Ni25Sn36Te32Zn28", "electron_barrier_eV": 1.45, "hole_barrier_eV": 0.5, "interface_energy_J_per_m2": 0.84, "k_mesh": [4, 4, 1], "largest_force_eV_per_angstrom": 0.047, "relaxation_settled": true, "thickest_mixed_layer_angstrom": 0.0, "contact_atoms": 61, "contact_atoms_over_3.6_angstrom_from_the_semiconductors": 46, "structure_from_the_learned_potential": {"lattice_angstrom": [[8.647, 0.0, 0.0], [0.0, 8.647, 0.0], [3.243, -0.194, 39.062]], "species": ["Sn", "Sn", "Sn", "Sn", "Sn", "Sn", "Ni", "Ni", "Ni", "Sn", "Sn", "Sn", "Sn", "Sn", "Ni", "Sn", "Te", "Te", "Te", "Te", "Zn", "Zn", "Zn", "Zn", "Te", "Te", "Te", "Te", "Zn", "Zn", "Zn", "Zn", "Te", "Te", "Te", "Te", "Zn", "Zn", "Zn", "Zn", "Te", "Te", "Te", "Te", "Zn", "Zn", "Zn", "Zn", "Te", "Te", "Te", "Te", "Zn", "Zn", "Zn", "Zn", "Te", "Te", "Te", "Te", "Zn", "Zn", "Zn", "Zn", "Te", "Te", "Te", "Te", "Zn", "Zn", "Zn", "Zn", "Te", "Te", "Te", "Te", "Sn", "Ni", "Ni", "Sn", "Ni", "Sn", "Sn", "Sn", "Sn", "Ni", "Ni", "Ni", "Sn", "Sn", "Sn", "Sn", "Sn", "Sn", "Ni", "Ni", "Ni", "Ni", "Ni", "Ni", "Sn", "Sn", "Sn", "Sn", "Sn", "Sn", "Ni", "Ni", "Ni", "Sn", "Sn", "Sn", "Sn", "Sn", "Sn", "Ni", "Ni", "Ni", "Ni", "Ni", "Ni"], "cartesian_positions_angstrom": [[4.762, 3.381, -15.315], [7.639, 0.485, -15.304], [1.91, 6.236, -15.289], [2.431, 1.009, -14.79], [8.336, 3.952, -14.6], [5.363, 6.931, -14.574], [6.58, 2.317, -13.772], [0.768, 8.006, -13.746], [3.714, 5.194, -13.655], [7.846, 6.384, -12.752], [4.825, 0.84, -12.788], [2.26, 3.388, -12.661], [5.746, 4.301, -12.384], [8.306, 1.222, -12.269], [2.279, 0.889, -12.25], [2.509, 6.901, -12.136], [6.701, 8.301, -10.125], [2.032, 4.647, -9.946], [2.325, 0.243, -9.815], [6.338, 3.729, -9.705], [4.593, 0.057, -8.482], [0.047, 8.626, -8.439], [8.563, 4.355, -8.429], [4.187, 4.371, -8.39], [4.341, 6.546, -6.902], [4.313, 2.17, -6.862], [-0.002, 6.489, -6.875], [0.003, 2.158, -6.901], [6.486, 2.162, -5.35], [6.486, 6.486, -5.35], [2.162, 2.162, -5.35], [2.162, 6.486, -5.35], [6.486, 4.324, -3.822], [6.486, 8.647, -3.822], [2.162, 4.324, -3.822], [2.162, 8.647, -3.822], [0.0, 0.0, -2.293], [0.0, 4.324, -2.293], [4.324, 0.0, -2.293], [4.324, 4.324, -2.293], [0.0, 2.162, -0.764], [0.0, 6.486, -0.764], [4.324, 2.162, -0.764], [4.324, 6.486, -0.764], [2.162, 6.486, 0.764], [2.162, 2.162, 0.764], [6.486, 6.486, 0.764], [6.486, 2.162, 0.764], [2.162, 8.647, 2.293], [2.162, 4.324, 2.293], [6.486, 8.647, 2.293], [6.486, 4.324, 2.293], [4.324, 4.324, 3.822], [4.324, 0.0, 3.822], [8.647, 4.324, 3.822], [8.647, 0.0, 3.822], [4.324, 6.486, 5.35], [4.324, 2.162, 5.35], [8.647, 6.486, 5.35], [8.647, 2.162, 5.35], [6.481, 2.122, 6.882], [6.499, 6.485, 6.857], [2.161, 2.189, 6.884], [2.155, 6.488, 6.871], [6.438, 4.322, 8.36], [2.113, 8.651, 8.404], [2.161, 4.353, 8.438], [6.528, 8.603, 8.444], [8.598, 4.011, 9.867], [4.3, 0.191, 9.882], [4.292, 4.656, 10.036], [0.017, 8.405, 10.071], [4.953, 2.404, 11.156], [8.225, 6.063, 11.442], [0.292, 1.949, 11.535], [3.745, 6.867, 11.558], [3.978, 2.004, 13.713], [1.414, 2.421, 13.723], [4.41, 8.02, 13.741], [1.219, 5.044, 13.752], [7.301, 5.384, 13.801], [6.968, 7.928, 13.855], [7.426, 2.828, 14.199], [4.797, 5.471, 14.284], [1.812, 8.494, 14.326], [3.038, 3.926, 15.183], [5.878, 1.106, 15.23], [0.197, 6.866, 15.323], [1.303, 2.292, 16.243], [4.245, 8.012, 16.262], [7.17, 5.188, 16.317], [4.805, 2.868, 16.824], [1.968, 5.731, 16.847], [7.696, 8.652, 16.853], [4.579, 5.485, 17.013], [7.444, 2.628, 17.001], [1.712, 8.4, 17.012], [0.528, 1.468, 18.62], [3.436, 7.225, 18.633], [6.307, 4.351, 18.636], [6.083, 7.009, 18.761], [0.323, 4.116, 18.769], [3.188, 1.246, 18.737], [3.761, 4.68, 19.384], [6.624, 1.805, 19.363], [0.888, 7.56, 19.374], [2.096, 3.036, 20.327], [4.978, 0.151, 20.316], [7.884, 5.902, 20.318], [0.432, 1.37, 21.232], [3.332, 7.13, 21.258], [6.212, 4.253, 21.247], [6.784, 7.685, 21.862], [1.022, 4.828, 21.92], [3.875, 1.944, 21.869], [3.675, 4.585, 22.002], [6.525, 1.707, 21.968], [0.779, 7.469, 21.997], [8.253, 0.557, 23.588], [2.495, 6.296, 23.635], [5.406, 3.428, 23.631]]}, "structure_relaxed_in_r2scan": {"lattice_angstrom": [[8.647, 0.0, 0.0], [0.0, 8.647, 0.0], [3.231, -0.192, 39.102]], "species": ["Sn", "Sn", "Sn", "Sn", "Sn", "Sn", "Ni", "Ni", "Ni", "Sn", "Sn", "Sn", "Sn", "Sn", "Ni", "Sn", "Te", "Te", "Te", "Te", "Zn", "Zn", "Zn", "Zn", "Te", "Te", "Te", "Te", "Zn", "Zn", "Zn", "Zn", "Te", "Te", "Te", "Te", "Zn", "Zn", "Zn", "Zn", "Te", "Te", "Te", "Te", "Zn", "Zn", "Zn", "Zn", "Te", "Te", "Te", "Te", "Zn", "Zn", "Zn", "Zn", "Te", "Te", "Te", "Te", "Zn", "Zn", "Zn", "Zn", "Te", "Te", "Te", "Te", "Zn", "Zn", "Zn", "Zn", "Te", "Te", "Te", "Te", "Sn", "Ni", "Ni", "Sn", "Ni", "Sn", "Sn", "Sn", "Sn", "Ni", "Ni", "Ni", "Sn", "Sn", "Sn", "Sn", "Sn", "Sn", "Ni", "Ni", "Ni", "Ni", "Ni", "Ni", "Sn", "Sn", "Sn", "Sn", "Sn", "Sn", "Ni", "Ni", "Ni", "Sn", "Sn", "Sn", "Sn", "Sn", "Sn", "Ni", "Ni", "Ni", "Ni", "Ni", "Ni"], "cartesian_positions_angstrom": [[4.764, 3.37, -15.33], [7.642, 0.469, -15.331], [1.915, 6.223, -15.317], [2.429, 0.99, -14.805], [8.341, 3.944, -14.59], [5.359, 6.912, -14.582], [6.559, 2.289, -13.821], [0.763, 7.967, -13.782], [3.688, 5.158, -13.69], [7.824, 6.361, -12.748], [4.796, 0.812, -12.815], [2.258, 3.342, -12.665], [5.736, 4.28, -12.393], [8.279, 1.183, -12.287], [2.229, 0.832, -12.26], [2.502, 6.87, -12.134], [6.752, 8.291, -10.109], [2.021, 4.649, -9.967], [2.33, 0.28, -9.807], [6.316, 3.698, -9.721], [4.609, 0.088, -8.486], [0.074, 8.63, -8.406], [8.546, 4.36, -8.434], [4.187, 4.389, -8.389], [4.345, 6.56, -6.907], [4.313, 2.185, -6.854], [0.0, 6.482, -6.863], [0.002, 2.169, -6.889], [6.486, 2.162, -5.35], [6.486, 6.486, -5.35], [2.162, 2.162, -5.35], [2.162, 6.486, -5.35], [6.486, 4.324, -3.822], [6.486, 8.647, -3.822], [2.162, 4.324, -3.822], [2.162, 8.647, -3.822], [0.0, 0.0, -2.293], [0.0, 4.324, -2.293], [4.324, 0.0, -2.293], [4.324, 4.324, -2.293], [0.0, 2.162, -0.764], [0.0, 6.486, -0.764], [4.324, 2.162, -0.764], [4.324, 6.486, -0.764], [2.162, 6.486, 0.764], [2.162, 2.162, 0.764], [6.486, 6.486, 0.764], [6.486, 2.162, 0.764], [2.162, 8.647, 2.293], [2.162, 4.324, 2.293], [6.486, 8.647, 2.293], [6.486, 4.324, 2.293], [4.324, 4.324, 3.822], [4.324, 0.0, 3.822], [8.647, 4.324, 3.822], [8.647, 0.0, 3.822], [4.324, 6.486, 5.35], [4.324, 2.162, 5.35], [8.647, 6.486, 5.35], [8.647, 2.162, 5.35], [6.481, 2.125, 6.882], [6.501, 6.491, 6.857], [2.16, 2.196, 6.886], [2.155, 6.492, 6.872], [6.432, 4.327, 8.346], [2.115, 8.656, 8.396], [2.163, 4.362, 8.437], [6.527, 8.607, 8.44], [8.589, 4.031, 9.849], [4.3, 0.181, 9.882], [4.301, 4.654, 10.031], [0.022, 8.433, 10.057], [4.937, 2.401, 11.161], [8.247, 6.091, 11.441], [0.295, 1.983, 11.528], [3.752, 6.855, 11.54], [4.002, 2.029, 13.733], [1.435, 2.462, 13.713], [4.428, 8.038, 13.731], [1.217, 5.057, 13.761], [7.307, 5.379, 13.817], [6.966, 7.906, 13.881], [7.446, 2.828, 14.201], [4.79, 5.487, 14.286], [1.842, 8.516, 14.306], [3.043, 3.93, 15.218], [5.887, 1.107, 15.253], [0.214, 6.888, 15.334], [1.296, 2.297, 16.231], [4.252, 8.007, 16.253], [7.179, 5.194, 16.318], [4.792, 2.85, 16.838], [1.962, 5.732, 16.863], [7.699, 8.65, 16.878], [4.565, 5.467, 17.017], [7.427, 2.617, 16.998], [1.713, 8.397, 17.006], [0.548, 1.479, 18.629], [3.444, 7.242, 18.637], [6.316, 4.363, 18.631], [6.092, 7.017, 18.757], [0.328, 4.121, 18.77], [3.206, 1.264, 18.731], [3.767, 4.682, 19.385], [6.619, 1.81, 19.363], [0.889, 7.557, 19.364], [2.088, 3.038, 20.339], [4.973, 0.146, 20.328], [7.88, 5.893, 20.326], [0.416, 1.369, 21.254], [3.327, 7.124, 21.277], [6.201, 4.242, 21.256], [6.767, 7.672, 21.886], [1.005, 4.814, 21.954], [3.865, 1.939, 21.883], [3.667, 4.58, 21.997], [6.512, 1.7, 21.977], [0.765, 7.462, 21.987], [8.237, 0.538, 23.605], [2.488, 6.291, 23.649], [5.393, 3.415, 23.646]]}}], "notes_on_the_results": {"notes": ["in cell 1 the two interfaces together are rich in the semiconductor's anions, as the search could choose among a face's endings and add atoms; a real contact with fewer to draw on could have another barrier", "the search could add or remove atoms at the chemical potentials given, as if from a reservoir, and the interface energy includes what that gained; had the two crystals been their only source, with pure elements left over, the same cells would give 1.15 J/m², or less if those elements reacted in turn", "the calculated gap is 0.2 to 0.4 eV narrower than the measured one"]}, "run_times": ["structure search with the learned potential PET-MAD (121 atoms): 899 s on 16 vCPUs (AMD EPYC).", "r²SCAN relaxation in our DFT code (121 atoms): 142 s on 16 vCPUs (AMD EPYC).", "r²SCAN single point in our DFT code (121 atoms): 987 s on 16 vCPUs (AMD EPYC)."]}